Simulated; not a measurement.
{"material": "amorphous Zn₄₀Sn₃₁Al₁₉Ga₁₀ oxide", "family": "amorphous oxide semiconductors", "design": {"base": "Zn", "second": "Al", "second_percent": 19, "third": "Sn", "third_percent": 31, "fourth": "Ga", "fourth_percent": 10}, "nominal_atomic_percent": {"Al": 7.74, "Ga": 4.07, "O": 59.27, "Sn": 12.63, "Zn": 16.29}, "method": "The learned potential PET-MAD-S 1.6 cooled 6 melts of about 102 atoms (starting temperature 3100 to 3800 K) at 69 to 85 K/ps, with its pressure corrected to DFT's, to 45% of their starting temperature, and then to 300 K in a few ps. r²SCAN+rVV10 then relaxed each glass's atoms and volume at 0 K. Springs kept the hot anions from pairing. So fast a quench leaves more disorder than a real glass has, and the composition may really crystallise or unmix. VASP then calculated the cells in r²SCAN+rVV10 at one k-point, without spin. A cell counts as relaxed if no force is over 0.15 eV/Å. A learned potential proposes how the ions follow a strain or a field, and directions in which it slides are pinned. That can leave one cell's modulus a fifth too high. The moduli are Voigt's averages, an upper bound. Neighbours are counted within 1.32 times the cation's usual distance to its three nearest anions, and their means are over the cations. The mean bond length averages each kind of bond's median. The formation energy is from the elements' crystals and molecules, whose runs had their own cutoff and k-meshes, with no correction. The electrons' responses are plain r²SCAN's. ε∞ is from our DFT code, by perturbation theory on a 3×3×3 mesh, with the cells as VASP had relaxed them. The ions' part of κ is VASP's, with Born charges from a finite field at one k-point. The spectrum is VASP's, of independent electrons on a 3×3×3 mesh, with the empty bands raised by HSE06's shift. Tauc's line is fitted where α is 30,000 to 200,000 per cm, and no gap is given where it ends well below the cells' lowest transitions. The index is at 633 nm, from our DFT code's ε∞, with that spectrum's dispersion.", "check_against_measurements": {"summary": "Against measurements on dense films and bulk glasses of oxides and oxynitrides, this method's mean error, and its root-mean-square error in a change, were: density 1% low and 5% (45 cases); Young's modulus 18% low and 21% (29 cases); index 1% high and 3% (34 cases); dielectric constant κ 3% low and 37% (76 cases); Tauc gap 13% low and 23% (31 cases, and 1 with no value). Over amorphous materials of all sorts, they were 1% high and 2% for 50 bond lengths, and 1% high and 13% for 53 coordination numbers. No formation energy or thermal conductivity was compared. Those cases had ε∞ from VASP's finite field at one k-point, so the index and κ with our DFT code's ε∞ haven't been compared with measurements.", "properties": {"density": {"bar": "met", "least_change_taken_as_resolved": "12%"}, "Young's modulus": {"bar": "missed, with an error in a change of 21% (23% among films), against a bar of 11% and 64% for predicting no change", "least_change_taken_as_resolved": "26%"}, "refractive index": {"bar": "missed, with an error in a change of 4.1% among films, against a bar of 3.5% and 19% for predicting no change", "least_change_taken_as_resolved": "7%"}, "dielectric constant κ": {"bar": "missed, with an error in a change of 37% (45% among films), against a bar of 15% and 90% for predicting no change", "least_change_taken_as_resolved": "57%"}, "mean bond length": {"bar": "missed, with an error in a change of 2.7% among films, against a bar of 2% and 22% for predicting no change", "least_change_taken_as_resolved": "4%"}, "mean coordination number": {"bar": "missed, with an error in a change of 13% (15% among films), against a bar of 10% and 69% for predicting no change", "least_change_taken_as_resolved": "17%"}}}, "density_g_per_cm3": {"mean": 5.533, "standard_error": 0.066, "cells": 6}, "youngs_modulus_gpa": {"mean": 124.305, "standard_error": 4.909, "cells": 6}, "refractive_index": {"mean": 1.988, "standard_error": 0.013, "cells": 4}, "static_dielectric_constant": {"mean": 12.442, "standard_error": 0.729, "cells": 4}, "mean_coordination": {"mean": 4.895, "standard_error": 0.059, "cells": 6}, "mean_bond_length_angstrom": {"mean": 1.981, "standard_error": 0.005, "cells": 6}, "formation_energy_ev_per_atom": {"mean": -2.007, "standard_error": 0.006, "cells": 6}, "reuss_lower_bound_on_youngs_modulus_gpa": 116.711, "neighbours": {"Al": {"O": {"number": 4.511, "median_distance_angstrom": 1.802}}, "Ga": {"O": {"number": 4.64, "median_distance_angstrom": 1.897}}, "O": {"Al": {"number": 0.587, "median_distance_angstrom": 1.802}, "Ga": {"number": 0.321, "median_distance_angstrom": 1.897}, "Sn": {"number": 1.235, "median_distance_angstrom": 2.065}, "Zn": {"number": 1.219, "median_distance_angstrom": 2.004}}, "Sn": {"O": {"number": 5.792, "median_distance_angstrom": 2.065}}, "Zn": {"O": {"number": 4.444, "median_distance_angstrom": 2.004}}}, "notes_on_the_results": {"remarks": ["HSE06's highest filled and lowest empty levels at Γ, which may be a defect's, lie 2.68, 2.85, 2.81, 2.56 eV apart in the cells. It puts the six levels on each side of the gap 1.22 eV further apart, on average, than r²SCAN does.", "No Tauc gap is given, since the fitted line ends below the cells' lowest transitions.", "The cells' own indices are 1.995, 1.952, 1.987, 2.016, and those cells' mean density is 5.491 g/cm³."]}, "run_times": ["melt and quench on the learned potential PET-MAD-S 1.6, 6 runs (98 to 103 atoms): 7,706 to 10,529 s each on 4 vCPUs (AMD EPYC).", "r²SCAN response to a field in our DFT code, 4 runs (98 to 103 atoms): 24 to 29 s each on one H100."]}